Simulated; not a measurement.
{"formula": "NaBa4Pu3O12", "space_group": "C2/m", "property": "refractive index and optical absorption", "method": {"name": "r²SCAN by independent particles, moved to HSE06's gap, without excitons, local fields, phonons or spin–orbit coupling", "program": "dft", "known_error": "We have no test on magnets, and in our tests on 54 other crystals with direct gaps over 1.2 eV, it missed the refractive index measured below the gap by 3% on average."}, "notes": ["Spin–orbit coupling, which is left out, splits a partly filled f shell, and may change the gap and this spectrum markedly.", "The onsets share the error of HSE06's gap. We have no test on such magnets, and in our tests on four magnetic dioxides of actinides HSE06 missed the measured gap by 0.3 eV on average.", "The remaining notes are on the crystal's structure and ground state.", "A partly filled 5f shell has several states in r²SCAN, and a calculation can end in one that is up to 0.1 eV per atom above the lowest, with another gap and another ranking of the magnetic orders. An order of the 5f electrons can distort a crystal far more here than it really does: in our tests it strained a cubic one by 3.5%.", "r²SCAN puts the filled 5f levels of plutonium too high and the empty ones too low, so the real gap may be much wider than r²SCAN's, as it was by 1.5 to 2 eV in our tests of three dioxides.", "r²SCAN can choose the wrong magnetic order, or give one to a crystal that really has none."], "caution": "Some of these results are doubtful; see the notes after them.", "values": {"refractive_index_at_long_wavelengths": 2.03, "electronic_permittivity": 4.14, "refractive_index_at_589_nm": 2.1, "refractive_index_at_589_nm_by_polarisation": {"at 5° from a": 2.05, "nearly perpendicular to the ab plane": 2.12, "along b": 2.13}, "birefringence_at_long_wavelengths": 0.052, "birefringence_at_589_nm": 0.082, "abbe_number": null, "onset_of_direct_absorption_at_1_per_μm_eV": 3.02, "onset_above_band_gap_eV": 0.28, "onset_of_direct_absorption_at_10_per_μm_eV": 3.32, "direct_absorption_at_589_nm_per_μm": 0, "efficiency_of_an_ideal_solar_cell_0.5_μm_thick_by_direct_absorption_percent": 5.0}, "structure": {"cell": {"a": 8.629, "b": 12.386, "c": 7.503, "beta": 125}, "sites": [["Na", "2a", 0, 0, 0], ["Ba", "2c", 0, 0, 0.5], ["Ba", "2d", 0, 0.5, 0.5], ["Ba", "4e", 0.25, 0.25, 0], ["Pu", "2b", 0, 0.5, 0], ["Pu", "4f", 0.25, 0.25, 0.5], ["O", "4h", 0, 0.2858, 0.5], ["O", "4i", 0.302, 0, 0.0556], ["O", "8j", 0.1045, 0.1381, 0.2703], ["O", "8j", 0.1614, 0.373, 0.2476]], "relaxed_in": "r²SCAN", "starting_structure": "a calculated one from the Alexandria database"}, "ground_state": {"method": "r²SCAN", "program": "dft", "energy_above_hull_meV_per_atom": 0, "magnetic_order": "antiferromagnetic", "kind_of_order_is_decided_in_this_method": false}, "notes_on_the_results": {"notes": ["Every transition is moved up by 1.75 eV, which makes the least direct gap 2.74 eV, as in HSE06. That is also its band gap.", "The transition across r²SCAN's least direct gap is forbidden or nearly so: its Kane energy 2|p|²/m is under 0.01 eV. No transition at that point up to 3.0 eV higher has a mean Kane energy of 1 eV.", "Some polarisation reaches 1 per μm at 2.83 eV, and at 4.03 eV all of them do, a spread of 1.20 eV. The first polarisation lies perpendicular to the ab plane and the last at 15° from a, 76° apart. In between, the strongest absorption falls back to 0.46 per μm, at 2.98 eV.", "Up to 10 eV, the mean ε₂, smoothed by 0.1 eV, has peaks of 1.1 at 3.4 eV, 5.0 at 7.7 eV and 4.4 at 9.7 eV.", "The mean index rises by 0.0623 from 656 to 486 nm, for an Abbe number of 17.6, which doesn't count, since the crystal absorbs at or near those wavelengths.", "Sunlight (AM1.5G) offers 3.6 mA/cm² above the band gap of 2.74 eV, of which a film 500 nm thick on a mirror, with no reflection at its front, absorbs 2.2. With only the radiative loss of a perfect absorber with that gap, a film's efficiency would be 5.0%. That is as uncertain as the absorption near the edge.", "The shift exceeds the gap that it corrects, so the strength of the absorption near the edge is uncertain. Where that absorption is strong, the index is uncertain too, even at long wavelengths. In a magnet one shift for all transitions is crude, and those within an ion's own shell, which colour many such crystals, are missing. With Pu, spin–orbit coupling could lower the edge by anything from almost nothing to about 1.2 eV, and no value from this spectrum is corrected for that. If p, d or f levels of Pu form a band edge, spin–orbit coupling mixes them, which can brighten a weak or forbidden transition, though not one that parity forbids, and can shrink the spread between polarisations. r²SCAN misplaces the f levels of Pu, so the transitions from or to them are unreliable.", "The remaining notes are on the crystal's structure and ground state.", "The crystal's relaxation began in space group Im-3m with 20 atoms in the primitive cell, and didn't keep that symmetry.", "The ground state's moments on plutonium are the spins alone, without the orbital moments that spin–orbit coupling brings. The real moments on plutonium, and their order, may be quite different, or they may vanish.", "The magnetic order is undecided, since the lowest states are too close to rank with confidence.", "The gap depends on the order: in r²SCAN and on the same k-points, another state, with a net moment of 3.0 μB per formula unit, has a gap that is 0.09 eV narrower."]}, "run_times": {"this_property": ["HSE06 single point with band energies, 2 runs (40 atoms, 18 k-points, bands at 4 k-points, spin-polarised): 50 min to 1.7 h each on 32 vCPUs (Intel Xeon).", "PBEsol+U single point, 2 runs (40 atoms, 4 k-points, spin-polarised): 57 to 63 s each on 4 vCPUs (Intel Xeon).", "PBEsol+U search for the lowest filling of the orbitals (40 atoms, 4 k-points, spin-polarised, light settings): 16 min on 4 vCPUs (Intel Xeon).", "r²SCAN single point with independent-particle optics, 2 runs (40 atoms, 54 k-points, spin-polarised): 4.5 min (1 k-point for the optics, 165 empty bands) and 70 min (245 empty bands, k·p interpolation between the k-points) on 16 vCPUs.", "Together these used 104 vCPU-hours."]}}